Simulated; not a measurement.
{"material": "V₂B₃ on Ge(001)", "family": "metallic compounds on silicon and germanium", "design": {"semiconductor": "Ge", "face": "(001)", "contact": "V2B3"}, "name": "V₂B₃ on Ge(001)", "semiconductor": "Ge", "semiconductor_face": "(001)", "contact": "V2B3", "contact_structure": "relaxed from COD 1510956", "contact_space_group": "Cmcm", "spin": "none, so any magnetic order is left out", "terminating_element": null, "segregated_element": null, "method": "Periodic cells of alternating semiconductor and contact, each with two interfaces and its own orientation of the contact, which takes the strain. The learned potential PET-MAD chose each cell's endings and arrangement. Our DFT code then relaxed all but the semiconductor's middle in r²SCAN (PAW, 480 eV). A barrier joins r²SCAN's Fermi level to the bulk's HSE06 band edges through the electrostatic potential in that middle, with spin–orbit coupling in the valence edge. It and the interface energy are means of the cell's two interfaces. The interface energy is against the bulk semiconductor and the strained contact, whose strain energy is the learned potential's, at the chemical potentials given, which are in the middle of any range that is left free, and against the pure element for any added atoms. That with no reservoir has each cell at the potentials that favour it least, of those that the two crystals allow. A relaxation has settled once its forces are under 0.12 eV/Å and the next step promises under 0.03 eV, or once they are under 0.35 eV/Å and two steps have gained under 0.03 eV.", "check_against_measurements": {"summary": "This method failed its comparison with measurements on such contacts. Against published barriers of 12 compound contacts on Si and Ge, half of them sputtered nitrides and most with one reading, it was 0.30 eV off (root mean square). The difference between two contacts was 0.36 eV off, which is worse than the 0.26 eV of predicting none, and had the right sign in only 7 of 18 pairs that differ by 0.2 eV or more. Three of the nitrides, including the worst miss, had an amorphous layer at the interface, which the calculation lacks, but it fails without them too. SiGe and interface energies are unchecked. So these values are this method's, and aren't known to be a real contact's.", "properties": {}}, "known_limit": "In the comparison with measurements, six of the seven contacts on Ge whose electron barriers were calculated under 0.35 eV measure 0.49 to 0.60 eV. So a low calculated electron barrier on Ge, or a high one for holes, is probably not a real contact's.", "notes": ["with one cell, the barrier is that of the arrangement found, and another search could give a different one", "every interface is clean and at 0 K; the search lets the outer 3 to 4 Å of each crystal mix, which for a reactive metal can take up most or all of the contact, as that may be only 11 Å thick", "the search is short and can miss the lowest arrangement, and the barriers have no image lowering or band bending", "the k-mesh is shifted to leave out the zone's centre, so states at a band's very edge aren't sampled; a negative barrier means that the Fermi level lies in the band, and its size is rough", "VASP supplied the band edges' small steps from the k-mesh to the true extrema, and the spin–orbit shift"], "caution": "Some of these results are doubtful; see the notes after them.", "electron_barrier_eV": 0.71, "hole_barrier_eV": -0.05, "hse06_band_gap_eV": 0.65, "interface_energy_J_per_m2": 1.91, "interface_energy_with_no_reservoir_J_per_m2": 2.86, "values_are": "means over the cells", "cells_without_a_result": 0, "barrier_standard_error_eV": 0.14, "barrier_standard_error_is": "from the 0.14 eV by which such a contact's cells usually scatter", "chemical_potentials_against_the_elements_eV": {"Ge": 0.0, "V": -1.06, "B": -0.71}, "cells": [{"contact_face": "(010)", "contact_strains_percent": [0.7, -1.0], "area_angstrom2": 80.5, "formula": "B108Ge89V81", "electron_barrier_eV": 0.71, "hole_barrier_eV": -0.05, "interface_energy_J_per_m2": 1.91, "k_mesh": [4, 4, 1], "largest_force_eV_per_angstrom": 0.072, "relaxation_settled": true, "thickest_mixed_layer_angstrom": 0.0, "contact_atoms": 189, "contact_atoms_over_3.6_angstrom_from_the_semiconductors": 147, "structure_from_the_learned_potential": {"lattice_angstrom": [[4.013, 8.027, 0.0], [-8.027, 4.013, 0.0], [-3.205, 2.781, 44.61]], "species": ["V", "V", "V", "V", "V", "V", "V", "V", "V", "B", "B", "B", "B", "B", "B", "B", "B", "B", "B", "B", "B", "B", "B", "B", "B", "B", "B", "V", "V", "V", "V", "V", "V", "V", "V", "V", "Ge", "Ge", "Ge", "Ge", "Ge", "Ge", "Ge", "Ge", "Ge", "Ge", "Ge", "Ge", "Ge", "Ge", "Ge", "Ge", "Ge", "Ge", "Ge", "Ge", "Ge", "Ge", "Ge", "Ge", "Ge", "Ge", "Ge", "Ge", "Ge", "Ge", "Ge", "Ge", "Ge", "Ge", "Ge", "Ge", "Ge", "Ge", "Ge", "Ge", "Ge", "Ge", "Ge", "Ge", "Ge", "Ge", "Ge", "Ge", "Ge", "Ge", "Ge", "Ge", "Ge", "Ge", "Ge", "Ge", "Ge", "Ge", "Ge", "Ge", "Ge", "Ge", "Ge", "Ge", "Ge", "Ge", "Ge", "Ge", "Ge", "Ge", "Ge", "Ge", "Ge", "Ge", "Ge", "Ge", "Ge", "Ge", "Ge", "Ge", "Ge", "Ge", "Ge", "Ge", "Ge", "Ge", "Ge", "Ge", "Ge", "V", "V", "V", "V", "V", "V", "V", "V", "V", "B", "B", "B", "B", "B", "B", "B", "B", "B", "B", "B", "B", "B", "B", "B", "B", "B", "B", "V", "V", "V", "V", "V", "V", "V", "V", "V", "B", "B", "B", "B", "B", "B", "B", "B", "B", "B", "B", "B", "B", "B", "B", "B", "B", "B", "V", "V", "V", "V", "V", "V", "V", "V", "V", "V", "V", "V", "V", "V", "V", "V", "V", "V", "B", "B", "B", "B", "B", "B", "B", "B", "B", "B", "B", "B", "B", "B", "B", "B", "B", "B", "V", "V", "V", "V", "V", "V", "V", "V", "V", "B", "B", "B", "B", "B", "B", "B", "B", "B", "B", "B", "B", "B", "B", "B", "B", "B", "B", "V", "V", "V", "V", "V", "V", "V", "V", "V", "B", "B", "B", "B", "B", "B", "B", "B", "B", "B", "B", "B", "B", "B", "B", "B", "B", "B", "V", "V", "V", "V", "V", "V", "V", "V", "V"], "cartesian_positions_angstrom": [[2.595, 5.998, -16.243], [-0.083, 7.337, -16.24], [-0.084, 0.649, -16.239], [-2.762, 1.988, -16.238], [-4.096, 5.999, -16.237], [1.255, 3.321, -16.236], [-2.759, 8.673, -16.238], [-1.423, 4.664, -16.234], [-5.433, 3.325, -16.235], [0.596, 5.323, -15.549], [-0.763, 2.661, -15.545], [-3.436, 10.684, -15.549], [-0.743, 9.339, -15.544], [-4.76, 7.999, -15.545], [1.924, 8.006, -15.54], [-2.097, 6.673, -15.536], [-6.095, 5.323, -15.537], [-3.433, 3.997, -15.537], [1.261, 6.666, -14.616], [-1.426, 1.318, -14.61], [-5.431, 6.657, -14.6], [-2.763, 5.341, -14.594], [-4.096, 2.653, -14.593], [-4.101, 9.341, -14.601], [-1.422, 8.004, -14.583], [-6.771, 3.992, -14.583], [-0.082, 3.992, -14.58], [-2.097, 10.008, -13.921], [-0.731, 5.997, -13.903], [0.567, 1.986, -13.903], [1.934, 4.646, -13.88], [-2.104, 3.341, -13.865], [3.262, 7.336, -13.854], [0.587, 8.668, -13.845], [-3.44, 7.344, -13.832], [-4.758, 4.656, -13.829], [1.376, 6.592, -12.28], [-1.4, 7.987, -12.286], [-6.788, 4.011, -12.284], [-1.51, 1.397, -12.27], [-0.074, 3.994, -12.268], [-5.493, 6.65, -12.188], [-2.667, 5.392, -12.154], [-4.256, 2.585, -12.064], [-3.891, 9.444, -11.984], [-1.992, 10.051, -10.106], [-1.498, 6.005, -9.868], [-1.14, 1.926, -9.857], [-6.565, 6.043, -9.881], [1.105, 6.104, -9.856], [-1.982, 8.064, -8.561], [1.898, 4.082, -8.577], [-1.906, 3.952, -8.559], [-6.016, 4.001, -8.569], [2.008, 8.024, -8.536], [-4.043, 8.044, -7.204], [-3.981, 4.015, -7.186], [-4.0, 11.95, -7.1], [0.002, 8.116, -7.084], [0.003, 4.013, -7.021], [0.001, 10.097, -5.668], [-4.013, 6.032, -5.739], [-4.013, 9.978, -5.671], [0.0, 1.958, -5.675], [0.001, 6.066, -5.671], [2.007, 6.02, -4.257], [-2.007, 2.007, -4.257], [-2.007, 6.02, -4.257], [-2.007, 10.033, -4.257], [-6.02, 6.02, -4.257], [2.007, 8.027, -2.838], [-2.007, 4.013, -2.838], [-2.007, 8.027, -2.838], [-6.02, 4.013, -2.838], [-6.02, 8.027, -2.838], [-4.013, 8.027, -1.419], [0.0, 0.0, -1.419], [0.0, 4.013, -1.419], [0.0, 8.027, -1.419], [-4.013, 4.013, -1.419], [-4.013, 10.033, 0.0], [0.0, 2.007, 0.0], [0.0, 6.02, 0.0], [0.0, 10.033, 0.0], [-4.013, 6.02, 0.0], [-2.007, 6.02, 1.419], [-2.007, 10.033, 1.419], [-6.02, 6.02, 1.419], [2.007, 6.02, 1.419], [-2.007, 2.007, 1.419], [-2.007, 8.027, 2.838], [-6.02, 4.013, 2.838], [-6.02, 8.027, 2.838], [2.007, 8.027, 2.838], [-2.007, 4.013, 2.838], [0.0, 4.013, 4.257], [0.0, 8.027, 4.257], [-4.013, 4.013, 4.257], [-4.013, 8.027, 4.257], [0.0, 0.0, 4.257], [-0.053, 6.006, 5.753], [-0.047, 10.003, 5.603], [-3.948, 6.024, 5.673], [-4.025, 10.072, 5.691], [0.042, 2.01, 5.74], [-2.095, 2.035, 7.003], [1.976, 6.044, 7.141], [-1.986, 9.967, 7.106], [-2.053, 6.029, 7.28], [-5.89, 6.042, 7.171], [-5.302, 3.944, 8.452], [-5.344, 8.098, 8.493], [-2.619, 3.886, 8.496], [1.814, 8.123, 8.475], [-2.757, 8.079, 8.656], [-7.845, 4.016, 9.12], [-0.587, 5.467, 10.819], [-1.958, 9.306, 10.94], [-1.996, 2.908, 10.899], [0.789, 8.097, 10.926], [-5.962, 8.122, 10.962], [-3.233, 6.758, 11.0], [-4.716, 4.079, 11.029], [-7.346, 5.504, 11.043], [-4.564, 10.692, 11.076], [-5.3, 6.106, 12.605], [-3.956, 2.086, 12.591], [0.054, 3.432, 12.606], [-2.637, 4.762, 12.624], [1.419, 6.107, 12.62], [-1.295, 0.759, 12.636], [-1.264, 7.446, 12.638], [-3.954, 8.761, 12.644], [-6.619, 3.408, 12.671], [-0.605, 5.435, 13.278], [-1.94, 9.437, 13.344], [-7.303, 5.428, 13.333], [-1.955, 2.763, 13.331], [-3.283, 6.767, 13.329], [-5.963, 8.109, 13.35], [0.729, 8.108, 13.343], [-4.625, 4.093, 13.35], [-4.622, 10.786, 13.347], [-1.279, 4.103, 14.202], [-6.636, 6.77, 14.212], [0.064, 6.761, 14.212], [-3.959, 5.434, 14.219], [-2.622, 1.425, 14.217], [-2.609, 8.1, 14.226], [-5.294, 9.445, 14.226], [-5.284, 2.749, 14.228], [-7.972, 4.098, 14.227], [0.725, 4.763, 15.091], [-1.946, 6.099, 15.091], [-3.286, 3.426, 15.096], [-0.613, 2.092, 15.095], [-0.608, 8.773, 15.101], [-4.626, 7.436, 15.101], [2.063, 7.438, 15.101], [-5.963, 4.764, 15.102], [-3.286, 10.11, 15.107], [-6.634, 6.77, 15.959], [-3.956, 5.433, 15.961], [-1.279, 4.097, 15.952], [-7.971, 4.096, 15.966], [-5.291, 2.754, 15.966], [-2.619, 1.421, 15.961], [-5.295, 9.446, 15.965], [-2.617, 8.105, 15.965], [0.058, 6.766, 15.957], [-7.301, 5.434, 16.893], [-4.624, 4.095, 16.894], [-1.949, 2.759, 16.889], [-4.626, 10.784, 16.896], [-1.948, 9.444, 16.896], [0.726, 8.107, 16.891], [-5.964, 8.108, 16.892], [-3.286, 6.769, 16.893], [-0.611, 5.432, 16.889], [-5.294, 6.102, 17.57], [-2.617, 4.764, 17.568], [0.056, 3.427, 17.568], [-6.631, 3.426, 17.571], [-3.954, 2.088, 17.572], [-1.281, 0.752, 17.571], [-3.956, 8.776, 17.571], [-1.279, 7.438, 17.57], [1.394, 6.101, 17.57], [-7.3, 5.434, 19.21], [-4.624, 4.096, 19.211], [-1.949, 2.759, 19.21], [-4.625, 10.785, 19.211], [-1.949, 9.446, 19.211], [0.726, 8.109, 19.21], [-5.963, 8.109, 19.21], [-3.287, 6.771, 19.21], [-0.612, 5.433, 19.21], [-5.295, 6.102, 19.879], [-2.619, 4.764, 19.879], [0.056, 3.427, 19.879], [-6.632, 3.427, 19.88], [-3.956, 2.089, 19.88], [-1.281, 0.751, 19.88], [-3.957, 8.778, 19.88], [-1.281, 7.44, 19.88], [1.394, 6.102, 19.88], [-5.963, 4.764, 20.813], [-3.287, 3.427, 20.813], [-0.612, 2.089, 20.813], [-3.288, 10.115, 20.814], [-0.612, 8.777, 20.814], [2.063, 7.44, 20.814], [-4.625, 7.44, 20.813], [-1.95, 6.102, 20.813], [0.726, 4.764, 20.813], [-6.632, 6.771, 21.68], [-3.956, 5.434, 21.68], [-1.28, 4.096, 21.68], [-7.969, 4.096, 21.68], [-5.294, 2.758, 21.68], [-2.618, 1.42, 21.68], [-5.294, 9.447, 21.68], [-2.618, 8.109, 21.68], [0.057, 6.771, 21.68], [-5.962, 4.765, 22.539], [-3.287, 3.427, 22.539], [-0.611, 2.089, 22.539], [-3.287, 10.116, 22.54], [-0.611, 8.778, 22.54], [2.064, 7.44, 22.539], [-4.624, 7.44, 22.539], [-1.949, 6.102, 22.539], [0.727, 4.765, 22.539], [-5.294, 6.103, 23.399], [-2.618, 4.765, 23.399], [0.057, 3.427, 23.399], [-6.632, 3.427, 23.399], [-3.956, 2.09, 23.399], [-1.28, 0.752, 23.398], [-3.956, 8.778, 23.399], [-1.281, 7.44, 23.398], [1.395, 6.102, 23.399], [-4.625, 4.096, 24.258], [-1.95, 2.758, 24.258], [-7.301, 5.434, 24.258], [-1.95, 9.447, 24.257], [0.726, 8.109, 24.257], [-4.625, 10.785, 24.258], [-3.288, 6.772, 24.258], [-0.612, 5.434, 24.257], [-5.963, 8.109, 24.258], [-5.295, 6.104, 25.126], [-2.619, 4.765, 25.125], [0.056, 3.427, 25.126], [-6.633, 3.428, 25.125], [-3.956, 2.09, 25.125], [-1.281, 0.752, 25.125], [-3.957, 8.778, 25.125], [-1.282, 7.44, 25.125], [1.395, 6.103, 25.125], [-5.964, 4.766, 26.056], [-3.288, 3.428, 26.056], [-0.612, 2.09, 26.056], [-3.288, 10.117, 26.056], [-0.612, 8.779, 26.054], [2.063, 7.441, 26.056], [-4.626, 7.442, 26.057], [-1.95, 6.103, 26.056], [0.725, 4.766, 26.056], [-3.957, 5.434, 26.727], [-1.282, 4.097, 26.728], [-6.632, 6.773, 26.727], [-5.295, 2.76, 26.724], [-2.618, 1.42, 26.726], [-7.971, 4.098, 26.727], [-2.619, 8.111, 26.726], [0.056, 6.771, 26.725], [-5.294, 9.447, 26.728]]}, "structure_relaxed_in_r2scan": {"lattice_angstrom": [[4.013, 8.027, 0.0], [-8.027, 4.013, 0.0], [-3.218, 2.788, 44.609]], "species": ["V", "V", "V", "V", "V", "V", "V", "V", "V", "B", "B", "B", "B", "B", "B", "B", "B", "B", "B", "B", "B", "B", "B", "B", "B", "B", "B", "V", "V", "V", "V", "V", "V", "V", "V", "V", "Ge", "Ge", "Ge", "Ge", "Ge", "Ge", "Ge", "Ge", "Ge", "Ge", "Ge", "Ge", "Ge", "Ge", "Ge", "Ge", "Ge", "Ge", "Ge", "Ge", "Ge", "Ge", "Ge", "Ge", "Ge", "Ge", "Ge", "Ge", "Ge", "Ge", "Ge", "Ge", "Ge", "Ge", "Ge", "Ge", "Ge", "Ge", "Ge", "Ge", "Ge", "Ge", "Ge", "Ge", "Ge", "Ge", "Ge", "Ge", "Ge", "Ge", "Ge", "Ge", "Ge", "Ge", "Ge", "Ge", "Ge", "Ge", "Ge", "Ge", "Ge", "Ge", "Ge", "Ge", "Ge", "Ge", "Ge", "Ge", "Ge", "Ge", "Ge", "Ge", "Ge", "Ge", "Ge", "Ge", "Ge", "Ge", "Ge", "Ge", "Ge", "Ge", "Ge", "Ge", "Ge", "Ge", "Ge", "Ge", "Ge", "V", "V", "V", "V", "V", "V", "V", "V", "V", "B", "B", "B", "B", "B", "B", "B", "B", "B", "B", "B", "B", "B", "B", "B", "B", "B", "B", "V", "V", "V", "V", "V", "V", "V", "V", "V", "B", "B", "B", "B", "B", "B", "B", "B", "B", "B", "B", "B", "B", "B", "B", "B", "B", "B", "V", "V", "V", "V", "V", "V", "V", "V", "V", "V", "V", "V", "V", "V", "V", "V", "V", "V", "B", "B", "B", "B", "B", "B", "B", "B", "B", "B", "B", "B", "B", "B", "B", "B", "B", "B", "V", "V", "V", "V", "V", "V", "V", "V", "V", "B", "B", "B", "B", "B", "B", "B", "B", "B", "B", "B", "B", "B", "B", "B", "B", "B", "B", "V", "V", "V", "V", "V", "V", "V", "V", "V", "B", "B", "B", "B", "B", "B", "B", "B", "B", "B", "B", "B", "B", "B", "B", "B", "B", "B", "V", "V", "V", "V", "V", "V", "V", "V", "V"], "cartesian_positions_angstrom": [[2.609, 5.991, -16.226], [-0.069, 7.331, -16.22], [-0.066, 0.642, -16.219], [-2.743, 1.982, -16.224], [-4.081, 5.993, -16.218], [1.274, 3.317, -16.219], [-2.741, 8.673, -16.217], [-1.41, 4.657, -16.218], [-5.42, 3.314, -16.217], [0.605, 5.317, -15.549], [-0.74, 2.657, -15.547], [-3.422, 10.679, -15.536], [-0.725, 9.332, -15.537], [-4.74, 7.996, -15.533], [1.94, 8.0, -15.537], [-2.083, 6.67, -15.528], [-6.08, 5.316, -15.53], [-3.42, 3.99, -15.532], [1.28, 6.663, -14.6], [-1.413, 1.311, -14.598], [-5.419, 6.655, -14.584], [-2.744, 5.332, -14.579], [-4.075, 2.648, -14.568], [-4.087, 9.338, -14.565], [-1.41, 8.0, -14.567], [-6.751, 3.984, -14.569], [-0.067, 3.987, -14.566], [-2.073, 10.002, -13.915], [-0.707, 6.005, -13.902], [0.576, 1.969, -13.899], [1.943, 4.644, -13.881], [-2.079, 3.331, -13.875], [3.284, 7.343, -13.816], [0.599, 8.656, -13.817], [-3.436, 7.338, -13.803], [-4.729, 4.65, -13.812], [1.357, 6.58, -12.241], [-1.414, 7.982, -12.237], [-6.738, 3.988, -12.246], [-1.473, 1.395, -12.238], [-0.065, 3.992, -12.192], [-5.543, 6.619, -12.181], [-2.606, 5.39, -12.174], [-4.198, 2.556, -12.094], [-3.951, 9.451, -12.062], [-2.033, 10.05, -10.128], [-1.478, 6.028, -9.842], [-1.145, 1.931, -9.813], [-6.592, 6.031, -9.838], [1.099, 6.107, -9.804], [-2.012, 8.088, -8.551], [1.882, 4.071, -8.549], [-1.913, 3.968, -8.548], [-6.032, 3.973, -8.554], [1.994, 8.032, -8.51], [-4.054, 8.046, -7.173], [-3.991, 4.005, -7.168], [-4.014, 11.946, -7.08], [-0.017, 8.128, -7.075], [-0.013, 4.016, -7.0], [-0.004, 10.094, -5.655], [-4.015, 6.025, -5.73], [-4.013, 9.981, -5.658], [0.001, 1.957, -5.672], [-0.005, 6.074, -5.672], [2.007, 6.02, -4.257], [-2.007, 2.007, -4.257], [-2.007, 6.02, -4.257], [-2.007, 10.033, -4.257], [-6.02, 6.02, -4.257], [2.007, 8.027, -2.838], [-2.007, 4.013, -2.838], [-2.007, 8.027, -2.838], [-6.02, 4.013, -2.838], [-6.02, 8.027, -2.838], [-4.013, 8.027, -1.419], [0.0, 0.0, -1.419], [0.0, 4.013, -1.419], [0.0, 8.027, -1.419], [-4.013, 4.013, -1.419], [-4.013, 10.033, 0.0], [0.0, 2.007, 0.0], [0.0, 6.02, 0.0], [0.0, 10.033, 0.0], [-4.013, 6.02, 0.0], [-2.007, 6.02, 1.419], [-2.007, 10.033, 1.419], [-6.02, 6.02, 1.419], [2.007, 6.02, 1.419], [-2.007, 2.007, 1.419], [-2.007, 8.027, 2.838], [-6.02, 4.013, 2.838], [-6.02, 8.027, 2.838], [2.007, 8.027, 2.838], [-2.007, 4.013, 2.838], [0.0, 4.013, 4.257], [0.0, 8.027, 4.257], [-4.013, 4.013, 4.257], [-4.013, 8.027, 4.257], [0.0, 0.0, 4.257], [-0.035, 6.015, 5.73], [-0.055, 10.002, 5.602], [-3.984, 6.018, 5.642], [-4.014, 10.08, 5.694], [0.047, 1.993, 5.732], [-2.081, 2.014, 6.985], [1.989, 6.045, 7.133], [-1.984, 9.959, 7.144], [-2.065, 6.017, 7.194], [-5.893, 5.995, 7.186], [-5.169, 3.932, 8.472], [-5.357, 8.079, 8.45], [-2.544, 3.899, 8.435], [1.836, 8.119, 8.482], [-2.795, 8.009, 8.57], [-7.834, 3.997, 9.124], [-0.608, 5.493, 10.78], [-1.986, 9.31, 10.91], [-1.97, 2.962, 10.862], [0.746, 8.106, 10.897], [-5.941, 8.147, 10.923], [-3.182, 6.797, 10.967], [-4.73, 4.082, 11.007], [-7.322, 5.501, 11.044], [-4.597, 10.684, 11.067], [-5.287, 6.112, 12.596], [-3.946, 2.1, 12.596], [0.053, 3.449, 12.582], [-2.635, 4.782, 12.622], [1.404, 6.125, 12.614], [-1.291, 0.758, 12.638], [-1.267, 7.451, 12.655], [-3.945, 8.767, 12.654], [-6.63, 3.409, 12.68], [-0.614, 5.448, 13.282], [-1.936, 9.445, 13.344], [-7.301, 5.435, 13.33], [-1.951, 2.772, 13.328], [-3.281, 6.775, 13.339], [-5.964, 8.116, 13.338], [0.726, 8.118, 13.337], [-4.62, 4.1, 13.348], [-4.625, 10.792, 13.35], [-1.278, 4.111, 14.207], [-6.632, 6.775, 14.212], [0.065, 6.771, 14.224], [-3.96, 5.442, 14.228], [-2.616, 1.432, 14.222], [-2.61, 8.111, 14.239], [-5.298, 9.454, 14.227], [-5.289, 2.76, 14.235], [-7.973, 4.106, 14.236], [0.727, 4.768, 15.092], [-1.946, 6.107, 15.101], [-3.284, 3.436, 15.099], [-0.611, 2.098, 15.093], [-0.605, 8.782, 15.108], [-4.625, 7.445, 15.108], [2.066, 7.446, 15.108], [-5.962, 4.772, 15.106], [-3.283, 10.124, 15.114], [-6.63, 6.776, 15.958], [-3.954, 5.44, 15.966], [-1.276, 4.103, 15.954], [-7.968, 4.102, 15.969], [-5.291, 2.762, 15.97], [-2.615, 1.427, 15.962], [-5.295, 9.453, 15.965], [-2.616, 8.114, 15.97], [0.06, 6.774, 15.961], [-7.298, 5.441, 16.898], [-4.623, 4.102, 16.9], [-1.945, 2.764, 16.893], [-4.624, 10.79, 16.901], [-1.947, 9.452, 16.903], [0.731, 8.114, 16.898], [-5.963, 8.114, 16.894], [-3.285, 6.776, 16.899], [-0.61, 5.437, 16.895], [-5.293, 6.108, 17.574], [-2.615, 4.769, 17.573], [0.059, 3.433, 17.57], [-6.631, 3.434, 17.578], [-3.952, 2.095, 17.573], [-1.278, 0.759, 17.575], [-3.956, 8.78, 17.574], [-1.277, 7.443, 17.574], [1.395, 6.106, 17.574], [-7.299, 5.438, 19.215], [-4.623, 4.1, 19.216], [-1.947, 2.762, 19.215], [-4.623, 10.789, 19.217], [-1.948, 9.452, 19.217], [0.728, 8.113, 19.215], [-5.961, 8.112, 19.214], [-3.285, 6.775, 19.216], [-0.61, 5.437, 19.215], [-5.292, 6.106, 19.885], [-2.616, 4.768, 19.884], [0.059, 3.431, 19.884], [-6.631, 3.431, 19.885], [-3.954, 2.093, 19.884], [-1.279, 0.755, 19.885], [-3.954, 8.782, 19.885], [-1.278, 7.444, 19.885], [1.397, 6.106, 19.885], [-5.962, 4.768, 20.819], [-3.285, 3.431, 20.818], [-0.61, 2.093, 20.818], [-3.285, 10.119, 20.819], [-0.609, 8.781, 20.819], [2.065, 7.444, 20.819], [-4.623, 7.444, 20.819], [-1.947, 6.106, 20.818], [0.728, 4.768, 20.818], [-6.63, 6.776, 21.688], [-3.954, 5.437, 21.688], [-1.278, 4.1, 21.688], [-7.968, 4.099, 21.688], [-5.292, 2.761, 21.689], [-2.615, 1.423, 21.687], [-5.292, 9.45, 21.69], [-2.617, 8.112, 21.688], [0.058, 6.775, 21.688], [-5.961, 4.768, 22.547], [-3.286, 3.43, 22.546], [-0.61, 2.092, 22.546], [-3.286, 10.119, 22.547], [-0.61, 8.781, 22.546], [2.066, 7.443, 22.546], [-4.623, 7.444, 22.546], [-1.947, 6.105, 22.546], [0.728, 4.768, 22.546], [-5.292, 6.106, 23.408], [-2.617, 4.768, 23.409], [0.059, 3.43, 23.41], [-6.63, 3.43, 23.409], [-3.954, 2.092, 23.409], [-1.279, 0.755, 23.408], [-3.954, 8.781, 23.409], [-1.278, 7.443, 23.408], [1.396, 6.106, 23.409], [-4.622, 4.1, 24.268], [-1.948, 2.76, 24.27], [-7.299, 5.437, 24.269], [-1.948, 9.45, 24.268], [0.728, 8.111, 24.269], [-4.623, 10.788, 24.27], [-3.285, 6.775, 24.27], [-0.61, 5.437, 24.268], [-5.961, 8.112, 24.269], [-5.292, 6.107, 25.137], [-2.616, 4.768, 25.137], [0.059, 3.429, 25.139], [-6.63, 3.429, 25.138], [-3.954, 2.092, 25.138], [-1.279, 0.754, 25.136], [-3.955, 8.781, 25.137], [-1.278, 7.442, 25.137], [1.397, 6.106, 25.139], [-5.962, 4.768, 26.071], [-3.284, 3.43, 26.073], [-0.61, 2.091, 26.073], [-3.286, 10.119, 26.072], [-0.609, 8.78, 26.071], [2.066, 7.444, 26.073], [-4.623, 7.443, 26.073], [-1.948, 6.105, 26.072], [0.728, 4.768, 26.073], [-3.955, 5.434, 26.734], [-1.279, 4.098, 26.735], [-6.629, 6.776, 26.738], [-5.292, 2.761, 26.733], [-2.615, 1.422, 26.734], [-7.97, 4.1, 26.735], [-2.615, 8.114, 26.734], [0.058, 6.772, 26.737], [-5.292, 9.45, 26.736]]}}], "notes_on_the_results": {"notes": ["at hole barriers under 0.02 eV the Fermi level is inside r²SCAN's own valence band, whose holes may hold the barrier up", "the search could add or remove atoms at the chemical potentials given, as if from a reservoir, and the interface energy includes what that gained; had the two crystals been their only source, with pure elements left over, the same cells would give 2.86 J/m², or less if those elements reacted in turn"]}, "run_times": ["structure search with the learned potential PET-MAD, 3 runs (235 to 296 atoms): 1,103 to 1,854 s each on 16 vCPUs (AMD EPYC).", "r²SCAN relaxation in our DFT code (278 atoms): 332 s on 60 vCPUs (AMD EPYC).", "r²SCAN single point in our DFT code (278 atoms): 823 s on 60 vCPUs (AMD EPYC)."]}